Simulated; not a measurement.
{"formula": "TlMoO2(PO4)", "space_group": "Fddd", "property": "orbital make-up of the electronic states", "method": {"name": "r²SCAN, with Löwdin's projections of the states", "program": "our DFT code", "known_error": "In our tests on 61 crystals, our DFT code and VASP agreed within 0.05 eV on a centre and 1 point on a share nine times in ten, but another choice of orbitals often changes a share by 10 to 60% of itself, and typically moves a centre by 0.1 eV, or by 0.3 for an early metal's d and 0.7 for a metal's p."}, "notes": ["Our DFT code projects the states on free atoms' orbitals, made orthogonal by Löwdin's method, and our own script averages over energy, so counts and shares are approximate.", "A shell's centre is the mean energy of the middle 80% of its filled states, over all its element's atoms, and its marks are the means around their 10% and 90% points. Its count includes its share of the bonds, so a formally empty shell has one too.", "What a shell has below the lowest energy that is counted, as in the 2s bands of N, O and F, is left out, so its count can be short.", "Energies are from the valence-band top, and states are counted down to −12 eV, or −17 for Tl 6s. A shell may have gaps between its marks, so its centre is a mean and needn't be a level. Weight in a distant band can pull a mark far out, and the centre too.", "The shares of the highest filled and the lowest empty state are means over any states that are degenerate with them. Those within 0.3 eV can differ, since a flatter band nearby can outweigh that state.", "The rest of the states lies in shells that aren't named, such as most elements' outer s, or in no orbital, as between the atoms. Most metals' empty p shells aren't projected on, so their neighbours' counts and shares take in part of that weight.", "These states are calculated without spin–orbit coupling, which would split Tl 6p.", "The remaining notes are on the crystal's structure and ground state.", "The gap in r²SCAN is typically 20 to 30% too narrow, by our tests."], "values": {"filled_shells": {"Tl 6s": {"electrons_per_atom": 1.9, "centre_eV": -1.93, "lower_mark_eV": -4.5, "upper_mark_eV": -0.2}, "Tl 6p": {"electrons_per_atom": 0.4, "centre_eV": -2.76, "lower_mark_eV": -5.4, "upper_mark_eV": -0.7}, "Mo 4d": {"electrons_per_atom": 3.4, "centre_eV": -4.08, "lower_mark_eV": -6.4, "upper_mark_eV": -2.1}, "P 3p": {"electrons_per_atom": 1.0, "centre_eV": -5.2, "lower_mark_eV": -6.6, "upper_mark_eV": -2.3}, "O 2p": {"electrons_per_atom": 4.8, "centre_eV": -2.68, "lower_mark_eV": -6.1, "upper_mark_eV": -0.6}}, "shares_within_0.3_eV_of_the_valence_band_top_percent": {"O 2p": 79, "Tl 6s": 17, "Mo 4d": 1, "Tl 6p": 1, "the rest": 2}, "shares_within_0.3_eV_of_the_conduction_band_bottom_percent": {"Mo 4d": 62, "O 2p": 28, "Tl 6p": 3, "P 3p": 1, "the rest": 6}, "shares_of_the_highest_filled_state_percent": {"O 2p": 63, "Tl 6s": 32, "Mo 4d": 2, "Tl 6p": 1, "the rest": 2}, "shares_of_the_lowest_empty_state_percent": {"Mo 4d": 62, "O 2p": 27, "Tl 6p": 2, "the rest": 8}}, "structure": {"origin_choice": 2, "cell": {"a": 10.875, "b": 12.561, "c": 15.825}, "sites": [["Tl", "16e", 0.3295, 0.125, 0.125], ["Mo", "16f", 0.125, 0.4064, 0.125], ["P", "16g", 0.125, 0.125, 0.494], ["O", "32h", 0.0335, 0.0668, 0.4338], ["O", "32h", 0.0588, 0.0415, 0.7035], ["O", "32h", 0.0693, 0.3207, 0.1987]], "relaxed_in": "r²SCAN", "starting_structure": "a measured one from the Crystallography Open Database"}, "ground_state": {"method": "r²SCAN", "program": "our DFT code", "energy_above_hull_meV_per_atom": 0, "magnetic_order": "none"}, "run_times": {"this_property": ["Our DFT code, r²SCAN single point with density of states (36 atoms, 4×4×4 k-mesh, 8×8×8 k-mesh for the density of states): 68 s on 16 vCPUs (AMD EPYC)."]}}